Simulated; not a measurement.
{"formula": "Ba3Sb2P", "space_group": "P-62m", "property": "second-order optical susceptibility", "method": {"name": "r²SCAN perturbation theory to third order, for the electrons at low frequency with the ions held, on the structure from r²SCAN+rVV10", "program": "The DFT code, with our own scripts for the figures over directions", "known_error": "In our tests on CdTe, ZnGeP₂, GaAs and ZnO, whose gaps in r²SCAN are under 1.5 eV, the largest entries were 1.2, 1.2, 1.35 and 3.2 times those measured with infrared light (ZnO's by Zu et al., arXiv:2304.14532), and a smaller entry was far rougher."}, "notes": ["The response has local fields but no excitons, and keeps r²SCAN's own gap, which is about 0.5 eV on its k-mesh, though a mesh can miss the band edges.", "d is half of χ⁽²⁾, in Voigt's notation with x along a and z along c. Symmetry, and Kleinman's at low frequency, gives the entries that aren't listed, and all change sign in the inverted crystal.", "A powder's d is Kurtz and Perry's root mean square over orientations, which ignores phase matching. The largest d is a size, without its sign.", "Miller's ratio is the powder's d over the cube of the mean linear susceptibility.", "The values leave out spin–orbit coupling.", "The remaining notes are on the crystal's structure and ground state.", "Without spin–orbit coupling, a narrow gap in r²SCAN+rVV10 of a compound of Sb, Te, Hg or Tl can be too wide as well as too narrow.", "With spin–orbit coupling a gap in r²SCAN+rVV10 is usually too narrow, so it needn't be nearer the real one than the gap without."], "values": {"powder_d_pm_per_V": 12.2, "largest_d_with_pump_and_harmonic_polarised_alike_pm_per_V": 17.7, "light_polarised_for_that_d": "along a", "d_pm_per_V": {"d11": -17.7}, "refractive_indices_for_light_polarised": {"across c": 2.588, "along c": 3.386}, "miller_ratio_pm_per_V": 0.032}, "structure": {"cell": {"a": 8.974, "c": 6.753}, "sites": [["Ba", "3f", 0.2897, 0, 0], ["Ba", "3g", 0.6623, 0, 0.5], ["Sb", "4h", "1/3", "2/3", 0.2134], ["P", "2e", 0, 0, 0.3303]], "relaxed_in": "r²SCAN+rVV10", "starting_structure": "a calculated one from the Open Quantum Materials Database"}, "ground_state": {"method": "r²SCAN+rVV10", "program": "dft", "energy_above_hull_meV_per_atom": 28, "magnetic_order": "none"}, "run_times": {"this_property": ["r²SCAN DFPT Raman tensors and χ⁽²⁾ with their ground state (12 atoms, 36 k-points, 200-point k-mesh for the density and further k-points of its own for the field's response): 8.8 min on 16 vCPUs (AMD EPYC)."]}}